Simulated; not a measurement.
{"formula": "SrMg2S3", "space_group": "P-3m1", "property": "point defect", "of": {"defect": "interstitial H"}, "method": {"name": "DD-RSH-CAM supercell at one k-point, with the atoms held where r²SCAN left them after a search in PBEsol, and corrected for its size", "program": "VASP 6.6.1, with our DFT code for the band gap and the permittivities, and pydefect 0.10.1 for the correction", "known_error": "Hydrogen's levels were 0.13 eV from measured ones on average in eight semiconductors, though in wide gaps it came out deep where a shallow state is also seen."}, "notes": ["Charges from +1 to −1 were calculated, in a supercell of 54 atoms whose images lie 11.6 Å apart. There, at one mean-value k-point, away from Γ, VASP relaxed twelve defect structures with PBEsol, and then, with r²SCAN, the best at each charge that the defect held. A relaxation stops, often at its first step in the second functional, once it is predicted to gain under 4 meV more in the first or 8 meV in the second, and that gain is counted. One that runs out of steps may have up to 50 meV left. The size correction (after Kumagai and Oba) uses a static permittivity of 13.7 to 15.2 by axis.", "Only its likeliest places were calculated, so a lower one may have been missed. Only the nearest neighbours are listed, so longer bonds may be left out.", "The remaining notes are on the crystal's structure and ground state.", "The gap in r²SCAN is typically 20 to 30% too narrow, by our tests."], "values": {"host_band_gap_eV": 4.19, "stable_charges": [1, -1], "transition_levels": [{"charges": "+1/-1", "above_valence_band_eV": 2.54, "below_conduction_band_eV": 1.65}]}, "structure": {"cell": {"a": 3.875, "c": 9.542}, "sites": [["Sr", "1a", 0, 0, 0], ["Mg", "2d", "1/3", "2/3", 0.3461], ["S", "1b", 0, 0, 0.5], ["S", "2d", "1/3", "2/3", 0.8029]], "relaxed_in": "r²SCAN", "starting_structure": "a calculated one from the Open Quantum Materials Database"}, "ground_state": {"method": "r²SCAN", "program": "our DFT code", "energy_above_hull_meV_per_atom": 76, "magnetic_order": "none"}, "notes_on_the_results": {"notes": ["VASP then ran DD-RSH-CAM on three of the defect's structures and on the perfect cell, with the atoms held. Those are the states that were stable in r²SCAN or might become so, and the hybrid hasn't tested any other charge. The valence-band top is the perfect cell's highest level, moved by r²SCAN's step from its k-point to the true top, and the gap of 4.2 eV is DD-RSH-CAM's by our DFT code. DD-RSH-CAM's share of exact exchange falls from 100% at short range to 21% at long range, which is the inverse of the crystal's electronic permittivity, and is half way between at 0.4 Å.", "As the Fermi level rises through the gap, the defect's charge goes from +1 to −1. (+1/−1) lies 2.54 eV above the valence-band top and 1.65 eV below the conduction-band bottom. It takes more than one electron at once (negative U), and there the charge 0 lies 0.99 eV higher.", "Counting from the valence-band top, the study from r²SCAN's energies, in HSE06's gap of 3.5 eV, has (+1/−1) at 2.08 eV. That puts (+1/−1) 1.45 eV below HSE06's conduction-band bottom.", "At a charge of +1, it has 1 S at 1.37 Å. At a charge of −1, it has 3 Sr at 2.23 Å, 1 Mg at 2.33 Å and 3 S at 2.69 Å."]}, "run_times": {"this_property": ["Our DFT code, r²SCAN DFPT permittivity and Born charges with their ground state (6 atoms, 72 k-points, further k-points of its own for the field's response): 14 s on 4 vCPUs (Intel Xeon).", "Our DFT code, RPA@r²SCAN dielectric matrix at one q-point with its ground state (6 atoms, 4 k-points, 1,114 empty bands, 150 eV screening cutoff): 5 s on 16 vCPUs (Intel Xeon).", "Our DFT code, DD-RSH-CAM single point (6 atoms, 50 k-points): 10 s on 16 vCPUs (Intel Xeon).", "Our DFT code, DD-RSH-CAM's screened stand-in single point with band energies (6 atoms, 50 k-points, bands at 2 k-points): 8 s on 16 vCPUs (AMD EPYC).", "Our DFT code, r²SCAN single point (6 atoms, 72 k-points): 7 s on 4 vCPUs (Intel Xeon).", "Our DFT code, HSE06 single point with band energies (6 atoms, 50 k-points, bands at 2 k-points): 9 s on 16 vCPUs (AMD EPYC).", "Our DFT code, r²SCAN single point with band energies (6 atoms, 144 k-points, bands at 4 k-points): 8 s on 4 vCPUs (Intel Xeon).", "Our DFT code, r²SCAN DFPT Γ-point phonons, permittivity and Born charges with their ground state (6 atoms, 72 k-points, further k-points of its own for the field's response): 21 s on 4 vCPUs (Intel Xeon).", "pydefect, finite-size charge corrections, 14 runs: 2 to 3 s each on 4 vCPUs (AMD EPYC), summing to 36 s.", "Its runs, timed or not, include those on the perfect crystal, and the semilocal search for the defect's structures."]}}